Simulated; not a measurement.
{"formula": "Na3Sc2SbSe6", "space_group": "C2/m", "property": "refractive index and optical absorption", "method": {"name": "r²SCAN by independent particles, moved to HSE06's gap, without excitons, local fields, phonons or spin–orbit coupling", "program": "dft", "known_error": "In our tests on 54 crystals with direct gaps over 1.2 eV, it missed the refractive index measured below the gap by 3% on average, while Abbe numbers were about a quarter too high, and absorption near the edge was often only half the measured."}, "notes": ["If p, d or f levels of Sb form a band edge, spin–orbit coupling mixes them, which can brighten a weak or forbidden transition, though not one that parity forbids, and can shrink the spread between polarisations.", "The onsets share the error of HSE06's gap. In our tests on 150 semiconductors to which it gave 1 to 4 eV, HSE06 missed the measured gap by 0.3 eV on average, and was up to about 1 eV too narrow in ionic ones.", "Coordinates of k are in the reciprocal axes of the conventional cell.", "The remaining notes are on the crystal's structure and ground state.", "The gap in r²SCAN is typically 20 to 30% too narrow, by our tests."], "structure": {"cell": {"a": 6.943, "b": 12.032, "c": 7.265, "beta": 108.65}, "sites": [["Na", "2a", 0, 0, 0], ["Na", "4g", 0, 0.3381, 0], ["Sc", "4h", 0, 0.1674, 0.5], ["Sb", "2d", 0, 0.5, 0.5], ["Se", "4i", 0.2283, 0, 0.7217], ["Se", "8j", 0.2472, 0.3272, 0.7225]], "relaxed_in": "r²SCAN", "starting_structure": "a calculated one from the Alexandria database"}, "values": {"refractive_index_at_long_wavelengths": 2.71, "electronic_permittivity": 7.35, "refractive_index_at_589_nm": 3.05, "refractive_index_at_589_nm_by_polarisation": {"perpendicular to the ab plane": 2.7, "along b": 3.21, "along a": 3.21}, "birefringence_at_long_wavelengths": 0.305, "birefringence_at_589_nm": 0.506, "abbe_number": null, "onset_of_direct_absorption_at_1_per_μm_eV": 2.73, "onset_above_band_gap_eV": 0.34, "onset_of_direct_absorption_at_10_per_μm_eV": 2.79, "direct_absorption_at_589_nm_per_μm": 0, "efficiency_of_an_ideal_solar_cell_0.5_μm_thick_by_direct_absorption_percent": 7.0}, "ground_state": {"method": "r²SCAN", "program": "dft", "energy_above_hull_meV_per_atom": 12, "magnetic_order": "none"}, "notes_on_the_results": {"notes": ["Every transition is moved up by 0.58 eV, which makes the least direct gap 2.73 eV, as in HSE06. The band gap in HSE06 is 2.40 eV, and without phonons nothing is absorbed between the two.", "The transition across r²SCAN's least direct gap, at a point near k = (0, 0.5, 0), is weak: its Kane energy 2|p|²/m is 0.74 eV, as a mean over polarisations. The first transition at that point whose mean Kane energy is 1 eV or more lies 0.25 eV higher. But absorption is strong just above that gap, so the transition across the least direct gap doesn't describe the edge.", "Some polarisation reaches 1 per μm at 2.73 eV, and at 2.85 eV all of them do, a spread of 0.12 eV. The first polarisation lies along b and the last perpendicular to the ab plane, 90° apart.", "Up to 10 eV, the mean ε₂, smoothed by 0.1 eV, has peaks of 7.4 at 3.0 eV, 9.6 at 3.8 eV, 15 at 4.7 eV and 4.5 at 9.4 eV.", "The mean index rises by 0.4369 from 656 to 486 nm, for an Abbe number of 4.7, which doesn't count, since the crystal absorbs at or near those wavelengths.", "Sunlight (AM1.5G) offers 7.6 mA/cm² above the band gap of 2.40 eV, of which a film 500 nm thick on a mirror, with no reflection at its front, absorbs 3.6 by direct transitions. With only the radiative loss of a perfect absorber with that gap, a film's efficiency would be 7.0%. With so indirect a gap a real film also absorbs with a phonon's help, as silicon does, and could be far more efficient."]}, "run_times": {"this_property": ["HSE06 single point with band energies (12 atoms, 36 k-points, bands at 6 k-points): 28 s on 16 vCPUs (Intel Xeon).", "r²SCAN single point with independent-particle optics (12 atoms, 4×4×4 k-mesh, 144 bands, k·p interpolation between the k-points): 2.2 min on 4 vCPUs (Intel Xeon).", "r²SCAN single point with independent-particle optics (12 atoms, 4×4×4 k-mesh, 1 k-point for the optics, 31 empty bands): 45 s on 4 vCPUs (Intel Xeon).", "Together these used 19 vCPU-minutes."]}}